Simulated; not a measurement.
{"material": "amorphous Ti₀.₈Hf₀.₂O₁.₄₅N₀.₃₆ on GaN", "family": "amorphous insulators on GaN and silicon carbide", "design": {"channel": "GaN", "host": "Ti", "guest": "Hf", "share": 0.2, "nitrogen": 0.2}, "what": "one periodic stack of amorphous Ti₀.₈Hf₀.₂O₁.₄₅N₀.₃₆ and GaN(0001), with two interfaces", "formula": "Ga120Hf8Ti32H18N136O65", "method": "Quenched from the melt with the learned potential PET-MAD, and partly relaxed in r²SCAN with the channel's inner planes held. The barriers use this stack's line-up, HSE06 edges for the channel, and dielectric-dependent PBE0 edges for the vibrating glass. The channel is two mirrored halves, whose backs are capped with hydrogen and face each other across a gap.", "check_against_measurements": {"summary": "Barriers for holes were compared with 18 photoemission values from three groups, mostly of simple oxides on GaN. A change of insulator within one group's values was 0.63 eV off, against 1.03 eV for predicting no change, but among the metal oxides alone it was hardly better than predicting no change. Barriers for electrons failed the same check (1.6 eV off, no better than no change), and oxynitrides, the interface's own dipole and the other properties are unchecked.", "properties": {"barrier for holes": {"bar": "missed, with an error in a change of 0.63 eV, where 0.5 was allowed and predicting no change gives 1.03", "least_change_taken_as_resolved": "0.65 eV"}}, "failed": {"barrier for electrons": "an error in a change of 1.63 eV, against a bar of 0.50 and 1.60 for predicting no change"}}, "known_limit": "Against 12 measured cases on GaN and SiC, ten of this method's conduction edges were within about 0.8 eV, as often high as low. MgO's was about 3 eV too low, and that of an oxide of Al and Ti 1.5 eV too high. So a change in the barrier for electrons between insulators was no better than predicting none.", "caveats": ["By our own rule, a cell is partly crystallised if its cations' strongest Bragg peak is over half a perfect crystal's. Glassy ones have 0.15 to 0.4 of it, and some lie between.", "The hybrid's gaps of these glasses can miss those of real films by about 2 eV either way. Silica's is 9.9 eV against a measured 8.9 (Afanas'ev and Stesmans, 2000), and MgO's barriers on GaN are 2.3 eV for holes and 0.1 for electrons, against a measured 1.2 and 2.8 (Supardan and colleagues, 2019)."], "against_photoemission": "This very pair wasn't compared. In the check's TiO₂ on GaN, the insulator's conduction edge over the channel's valence edge is 0.53 eV above one group's measured value, and the barrier for holes is 0.34 eV above one group's measured value. Nitrogen moves the valence edge, and this design may miss by another amount.", "quench_ps": 13.8, "partly_crystallised": false, "strongest_bragg_peak_of_the_cations": 0.188, "barriers_ev": {"electrons": 0.511, "holes": 0.153}, "r2scan_gap_at_one_k_point_ev": 1.955, "largest_force_left_ev_angstrom": 0.1, "structure_from_learned_potential": {"lattice_angstrom": [[9.567, 5.524, 0.0], [-9.567, 5.524, 0.0], [0.0, 0.0, 45.467]], "sites_fractional": [["Ga", 0.9936, 0.4964, 0.6147], ["Ga", 0.1598, 0.8327, 0.6199], ["Ga", 0.9922, 0.0002, 0.6172], ["Ga", 0.1608, 0.3323, 0.6153], ["Ga", 0.3286, 0.6645, 0.6157], ["Ga", 0.3251, 0.1633, 0.6154], ["Ga", 0.4942, 0.4986, 0.6171], ["Ga", 0.6615, 0.8308, 0.6166], ["Ga", 0.4942, 0.0021, 0.6172], ["Ga", 0.6592, 0.332, 0.6189], ["Ga", 0.8283, 0.6659, 0.619], ["Ga", 0.8264, 0.1645, 0.6177], ["N", 0.1613, 0.6676, 0.6032], ["N", 0.3243, 0.9959, 0.6027], ["N", 0.1593, 0.1646, 0.6022], ["N", 0.3283, 0.4982, 0.602], ["N", 0.4957, 0.8341, 0.6038], ["N", 0.4933, 0.3311, 0.6035], ["N", 0.6632, 0.6647, 0.6029], ["N", 0.8266, 0.9983, 0.6027], ["N", 0.6617, 0.1682, 0.6035], ["N", 0.8264, 0.4989, 0.604], ["N", 0.9945, 0.8331, 0.6045], ["N", 0.9937, 0.3301, 0.6022], ["Ga", 0.1662, 0.6676, 0.5601], ["Ga", 0.3317, 0.9987, 0.5601], ["Ga", 0.1655, 0.166, 0.5596], ["Ga", 0.3331, 0.4997, 0.5595], ["Ga", 0.4999, 0.8339, 0.5602], ["Ga", 0.4996, 0.3333, 0.5602], ["Ga", 0.6668, 0.6665, 0.5602], ["Ga", 0.8328, 0.0001, 0.56], ["Ga", 0.6663, 0.1673, 0.5605], ["Ga", 0.8317, 0.5, 0.5604], ["Ga", 0.9996, 0.8332, 0.5609], ["Ga", 0.9991, 0.3325, 0.5595], ["N", 0.0, 0.5, 0.5459], ["N", 0.1667, 0.8333, 0.5459], ["N", 0.0, 0.0, 0.5459], ["N", 0.1667, 0.3333, 0.5459], ["N", 0.3333, 0.6667, 0.5459], ["N", 0.3333, 0.1667, 0.5459], ["N", 0.5, 0.5, 0.5459], ["N", 0.6667, 0.8333, 0.5459], ["N", 0.5, 0.0, 0.5459], ["N", 0.6667, 0.3333, 0.5459], ["N", 0.8333, 0.6667, 0.5459], ["N", 0.8333, 0.1667, 0.5459], ["Ga", 0.0, 0.5, 0.5029], ["Ga", 0.1667, 0.8333, 0.5029], ["Ga", 0.0, 0.0, 0.5029], ["Ga", 0.1667, 0.3333, 0.5029], ["Ga", 0.3333, 0.6667, 0.5029], ["Ga", 0.3333, 0.1667, 0.5029], ["Ga", 0.5, 0.5, 0.5029], ["Ga", 0.6667, 0.8333, 0.5029], ["Ga", 0.5, 0.0, 0.5029], ["Ga", 0.6667, 0.3333, 0.5029], ["Ga", 0.8333, 0.6667, 0.5029], ["Ga", 0.8333, 0.1667, 0.5029], ["N", 0.1667, 0.6667, 0.4888], ["N", 0.3333, 1.0, 0.4888], ["N", 0.1667, 0.1667, 0.4888], ["N", 0.3333, 0.5, 0.4888], ["N", 0.5, 0.8333, 0.4888], ["N", 0.5, 0.3333, 0.4888], ["N", 0.6667, 0.6667, 0.4888], ["N", 0.8333, 1.0, 0.4888], ["N", 0.6667, 0.1667, 0.4888], ["N", 0.8333, 0.5, 0.4888], ["N", 0.0, 0.8333, 0.4888], ["N", 1.0, 0.3333, 0.4888], ["Ga", 0.1667, 0.6667, 0.4457], ["Ga", 0.3333, 1.0, 0.4457], ["Ga", 0.1667, 0.1667, 0.4457], ["Ga", 0.3333, 0.5, 0.4457], ["Ga", 0.5, 0.8333, 0.4457], ["Ga", 0.5, 0.3333, 0.4457], ["Ga", 0.6667, 0.6667, 0.4457], ["Ga", 0.8333, 1.0, 0.4457], ["Ga", 0.6667, 0.1667, 0.4457], ["Ga", 0.8333, 0.5, 0.4457], ["Ga", 0.0, 0.8333, 0.4457], ["Ga", 1.0, 0.3333, 0.4457], ["N", 0.0, 0.5, 0.4317], ["N", 0.1667, 0.8333, 0.4317], ["N", 0.0, 0.0, 0.4317], ["N", 0.1667, 0.3333, 0.4317], ["N", 0.3333, 0.6667, 0.4317], ["N", 0.3333, 0.1667, 0.4317], ["N", 0.5, 0.5, 0.4317], ["N", 0.6667, 0.8333, 0.4317], ["N", 0.5, 0.0, 0.4317], ["N", 0.6667, 0.3333, 0.4317], ["N", 0.8333, 0.6667, 0.4317], ["N", 0.8333, 0.1667, 0.4317], ["Ga", 0.0, 0.5, 0.3886], ["Ga", 0.1667, 0.8333, 0.3886], ["Ga", 0.0, 0.0, 0.3886], ["Ga", 0.1667, 0.3333, 0.3886], ["Ga", 0.3333, 0.6667, 0.3886], ["Ga", 0.3333, 0.1667, 0.3886], ["Ga", 0.5, 0.5, 0.3886], ["Ga", 0.6667, 0.8333, 0.3886], ["Ga", 0.5, 0.0, 0.3886], ["Ga", 0.6667, 0.3333, 0.3886], ["Ga", 0.8333, 0.6667, 0.3886], ["Ga", 0.8333, 0.1667, 0.3886], ["N", 0.1667, 0.6667, 0.3745], ["N", 0.3333, 1.0, 0.3745], ["N", 0.1667, 0.1667, 0.3745], ["N", 0.3333, 0.5, 0.3745], ["N", 0.5, 0.8333, 0.3745], ["N", 0.5, 0.3333, 0.3745], ["N", 0.6667, 0.6667, 0.3745], ["N", 0.8333, 1.0, 0.3745], ["N", 0.6667, 0.1667, 0.3745], ["N", 0.8333, 0.5, 0.3745], ["N", 0.0, 0.8333, 0.3745], ["N", 1.0, 0.3333, 0.3745], ["H", 0.3333, 1.0, 0.3521], ["H", 0.1667, 0.1667, 0.3521], ["H", 0.3333, 0.5, 0.3521], ["H", 0.5, 0.8333, 0.3521], ["H", 0.6667, 0.6667, 0.3521], ["H", 0.6667, 0.1667, 0.3521], ["H", 0.8333, 0.5, 0.3521], ["H", 0.0, 0.8333, 0.3521], ["H", 1.0, 0.3333, 0.3521], ["Ga", 0.0013, 0.5003, 0.0018], ["Ga", 0.1713, 0.8361, 0.9969], ["Ga", 0.0046, 0.0019, 0.9995], ["Ga", 0.1699, 0.3429, 0.9992], ["Ga", 0.3408, 0.675, 0.9993], ["Ga", 0.3328, 0.1675, 0.0011], ["Ga", 0.503, 0.5061, 0.0024], ["Ga", 0.6758, 0.8388, 0.9974], ["Ga", 0.5046, 0.0069, 0.0026], ["Ga", 0.6683, 0.3395, 0.0003], ["Ga", 0.839, 0.6684, 0.9997], ["Ga", 0.8401, 0.1705, 0.9997], ["N", 0.1704, 0.6696, 0.0128], ["N", 0.3337, 0.0027, 0.0148], ["N", 0.168, 0.1731, 0.0131], ["N", 0.3367, 0.5073, 0.0147], ["N", 0.5097, 0.839, 0.0136], ["N", 0.5, 0.3349, 0.0142], ["N", 0.6733, 0.6718, 0.0134], ["N", 0.8381, 0.0029, 0.0135], ["N", 0.6742, 0.1753, 0.0135], ["N", 0.8347, 0.503, 0.0147], ["N", 0.0051, 0.8341, 0.0136], ["N", 0.003, 0.3361, 0.0153], ["Ga", 0.1677, 0.6678, 0.0565], ["Ga", 0.3324, 0.9997, 0.0573], ["Ga", 0.1664, 0.1677, 0.0567], ["Ga", 0.333, 0.5008, 0.0573], ["Ga", 0.5017, 0.8333, 0.0568], ["Ga", 0.4999, 0.3331, 0.0574], ["Ga", 0.6683, 0.6683, 0.0568], ["Ga", 0.8338, 0.0, 0.0566], ["Ga", 0.6686, 0.1684, 0.057], ["Ga", 0.8334, 0.5006, 0.0575], ["Ga", 0.0013, 0.8333, 0.0566], ["Ga", 0.0004, 0.3333, 0.0575], ["N", 0.0, 0.5, 0.0712], ["N", 0.1667, 0.8333, 0.0712], ["N", 0.0, 0.0, 0.0712], ["N", 0.1667, 0.3333, 0.0712], ["N", 0.3333, 0.6667, 0.0712], ["N", 0.3333, 0.1667, 0.0712], ["N", 0.5, 0.5, 0.0712], ["N", 0.6667, 0.8333, 0.0712], ["N", 0.5, 0.0, 0.0712], ["N", 0.6667, 0.3333, 0.0712], ["N", 0.8333, 0.6667, 0.0712], ["N", 0.8333, 0.1667, 0.0712], ["Ga", 0.0, 0.5, 0.1142], ["Ga", 0.1667, 0.8333, 0.1142], ["Ga", 0.0, 0.0, 0.1142], ["Ga", 0.1667, 0.3333, 0.1142], ["Ga", 0.3333, 0.6667, 0.1142], ["Ga", 0.3333, 0.1667, 0.1142], ["Ga", 0.5, 0.5, 0.1142], ["Ga", 0.6667, 0.8333, 0.1142], ["Ga", 0.5, 0.0, 0.1142], ["Ga", 0.6667, 0.3333, 0.1142], ["Ga", 0.8333, 0.6667, 0.1142], ["Ga", 0.8333, 0.1667, 0.1142], ["N", 0.1667, 0.6667, 0.1283], ["N", 0.3333, 1.0, 0.1283], ["N", 0.1667, 0.1667, 0.1283], ["N", 0.3333, 0.5, 0.1283], ["N", 0.5, 0.8333, 0.1283], ["N", 0.5, 0.3333, 0.1283], ["N", 0.6667, 0.6667, 0.1283], ["N", 0.8333, 1.0, 0.1283], ["N", 0.6667, 0.1667, 0.1283], ["N", 0.8333, 0.5, 0.1283], ["N", 0.0, 0.8333, 0.1283], ["N", 1.0, 0.3333, 0.1283], ["Ga", 0.1667, 0.6667, 0.1714], ["Ga", 0.3333, 1.0, 0.1714], ["Ga", 0.1667, 0.1667, 0.1714], ["Ga", 0.3333, 0.5, 0.1714], ["Ga", 0.5, 0.8333, 0.1714], ["Ga", 0.5, 0.3333, 0.1714], ["Ga", 0.6667, 0.6667, 0.1714], ["Ga", 0.8333, 1.0, 0.1714], ["Ga", 0.6667, 0.1667, 0.1714], ["Ga", 0.8333, 0.5, 0.1714], ["Ga", 0.0, 0.8333, 0.1714], ["Ga", 1.0, 0.3333, 0.1714], ["N", 0.0, 0.5, 0.1854], ["N", 0.1667, 0.8333, 0.1854], ["N", 0.0, 0.0, 0.1854], ["N", 0.1667, 0.3333, 0.1854], ["N", 0.3333, 0.6667, 0.1854], ["N", 0.3333, 0.1667, 0.1854], ["N", 0.5, 0.5, 0.1854], ["N", 0.6667, 0.8333, 0.1854], ["N", 0.5, 0.0, 0.1854], ["N", 0.6667, 0.3333, 0.1854], ["N", 0.8333, 0.6667, 0.1854], ["N", 0.8333, 0.1667, 0.1854], ["Ga", 0.0, 0.5, 0.2285], ["Ga", 0.1667, 0.8333, 0.2285], ["Ga", 0.0, 0.0, 0.2285], ["Ga", 0.1667, 0.3333, 0.2285], ["Ga", 0.3333, 0.6667, 0.2285], ["Ga", 0.3333, 0.1667, 0.2285], ["Ga", 0.5, 0.5, 0.2285], ["Ga", 0.6667, 0.8333, 0.2285], ["Ga", 0.5, 0.0, 0.2285], ["Ga", 0.6667, 0.3333, 0.2285], ["Ga", 0.8333, 0.6667, 0.2285], ["Ga", 0.8333, 0.1667, 0.2285], ["N", 0.1667, 0.6667, 0.2426], ["N", 0.3333, 1.0, 0.2426], ["N", 0.1667, 0.1667, 0.2426], ["N", 0.3333, 0.5, 0.2426], ["N", 0.5, 0.8333, 0.2426], ["N", 0.5, 0.3333, 0.2426], ["N", 0.6667, 0.6667, 0.2426], ["N", 0.8333, 1.0, 0.2426], ["N", 0.6667, 0.1667, 0.2426], ["N", 0.8333, 0.5, 0.2426], ["N", 0.0, 0.8333, 0.2426], ["N", 1.0, 0.3333, 0.2426], ["H", 0.3333, 1.0, 0.265], ["H", 0.1667, 0.1667, 0.265], ["H", 0.3333, 0.5, 0.265], ["H", 0.5, 0.8333, 0.265], ["H", 0.6667, 0.6667, 0.265], ["H", 0.6667, 0.1667, 0.265], ["H", 0.8333, 0.5, 0.265], ["H", 0.0, 0.8333, 0.265], ["H", 1.0, 0.3333, 0.265], ["O", 0.0188, 0.9739, 0.9597], ["Ti", 0.3772, 0.8792, 0.9405], ["O", 0.5224, 0.5162, 0.8681], ["O", 0.3409, 0.844, 0.7059], ["N", 0.4917, 0.5255, 0.6581], ["O", 0.7908, 0.7468, 0.8358], ["O", 0.4965, 0.9314, 0.7589], ["O", 0.4833, 0.5017, 0.9619], ["O", 0.0005, 0.1834, 0.7943], ["O", 0.9958, 0.9094, 0.9079], ["O", 0.1621, 0.3218, 0.6567], ["N", 0.2442, 0.3865, 0.8567], ["Ti", 0.6828, 0.2337, 0.7734], ["Ti", 0.5707, 0.1331, 0.9026], ["Ti", 0.0899, 0.3038, 0.8301], ["N", 0.7389, 0.9221, 0.8014], ["O", 0.0286, 0.3785, 0.7479], ["O", 0.7208, 0.7285, 0.9065], ["Hf", 0.3644, 0.3071, 0.8756], ["Ti", 0.3319, 0.2501, 0.7362], ["O", 0.5578, 0.9534, 0.9124], ["Ti", 0.145, 0.6375, 0.6752], ["N", 0.9931, 0.3943, 0.8473], ["Ti", 0.0125, 0.0883, 0.8875], ["O", 0.5019, 0.0151, 0.9628], ["O", 0.3734, 0.3942, 0.9171], ["Ti", 0.9972, 0.3267, 0.9383], ["Ti", 0.6891, 0.9259, 0.7611], ["Hf", 0.9684, 0.7179, 0.79], ["N", 0.4765, 0.6173, 0.8162], ["Ti", 0.9321, 0.31, 0.6822], ["O", 0.2306, 0.8497, 0.7941], ["Ti", 0.8273, 0.3787, 0.8785], ["O", 0.1832, 0.4632, 0.802], ["O", 0.0493, 0.263, 0.9033], ["O", 0.5198, 0.1329, 0.7972], ["O", 0.0049, 0.8082, 0.7429], ["O", 0.9635, 0.1779, 0.706], ["O", 0.7783, 0.1448, 0.7596], ["Ti", 0.6659, 0.7227, 0.8024], ["O", 0.7309, 0.4426, 0.8516], ["N", 0.149, 0.8171, 0.6626], ["N", 0.5759, 0.7279, 0.7626], ["N", 0.9895, 0.4596, 0.9057], ["Hf", 0.7998, 0.9886, 0.6867], ["O", 0.763, 0.3315, 0.8039], ["O", 0.2814, 0.1369, 0.6563], ["O", 0.6726, 0.8276, 0.6577], ["N", 0.7538, 0.6248, 0.7805], ["O", 0.2829, 0.0667, 0.7556], ["Ti", 0.067, 0.9881, 0.7528], ["Hf", 0.3726, 0.552, 0.7765], ["O", 0.359, 0.9983, 0.9112], ["Ti", 0.6407, 0.3432, 0.6977], ["O", 0.4534, 0.1947, 0.708], ["O", 0.2918, 0.3223, 0.702], ["Ti", 0.6323, 0.511, 0.7516], ["Ti", 0.1313, 0.464, 0.8823], ["O", 0.852, 0.662, 0.957], ["O", 0.9976, 0.4857, 0.656], ["O", 0.819, 0.8214, 0.7015], ["Ti", 0.338, 0.5056, 0.6812], ["Ti", 0.3348, 0.5219, 0.9403], ["O", 0.6473, 0.9299, 0.7163], ["Ti", 0.1088, 0.5653, 0.7399], ["O", 0.7435, 0.2825, 0.9172], ["Ti", 0.927, 0.0108, 0.8124], ["N", 0.1706, 0.3945, 0.9587], ["Ti", 0.6088, 0.2619, 0.834], ["Hf", 0.3344, 0.0024, 0.6839], ["O", 0.4439, 0.247, 0.843], ["Ti", 0.6506, 0.6604, 0.6791], ["Ti", 0.8547, 0.816, 0.9386], ["O", 0.0359, 0.5918, 0.7754], ["O", 0.33, 0.1783, 0.9585], ["Ti", 0.3689, 0.9802, 0.7765], ["O", 0.2973, 0.5737, 0.9043], ["O", 0.136, 0.0076, 0.7043], ["O", 0.8196, 0.6728, 0.6604], ["O", 0.6544, 0.3537, 0.7489], ["N", 0.2947, 0.6473, 0.7497], ["O", 0.0007, 0.6532, 0.8287], ["N", 0.2078, 0.8547, 0.9559], ["Ti", 0.6506, 0.8614, 0.9008], ["O", 0.5481, 0.7701, 0.8692], ["O", 0.5047, 0.2712, 0.9065], ["Ti", 0.4723, 0.3398, 0.9412], ["O", 0.6557, 0.3813, 0.9593], ["O", 0.8114, 0.5405, 0.9007], ["O", 0.3727, 0.7018, 0.9578], ["O", 0.7971, 0.3268, 0.7023], ["O", 0.9534, 0.4649, 0.9619], ["O", 0.1479, 0.1921, 0.7483], ["Ti", 0.8276, 0.4755, 0.9369], ["Ti", 0.1548, 0.1662, 0.6766], ["N", 0.4309, 0.4114, 0.7585], ["O", 0.9883, 0.0219, 0.6588], ["O", 0.0395, 0.6465, 0.7087], ["O", 0.7249, 0.8457, 0.957], ["O", 0.4713, 0.0218, 0.6563], ["N", 0.6567, 0.1874, 0.8659], ["O", 0.0267, 0.9321, 0.7932], ["O", 0.2387, 0.6271, 0.8513], ["O", 0.2057, 0.1337, 0.8948], ["O", 0.818, 0.0011, 0.8934], ["Hf", 0.1873, 0.0016, 0.9308], ["O", 0.8764, 0.1828, 0.9599], ["Ti", 0.0979, 0.5636, 0.8228], ["Ti", 0.4078, 0.6017, 0.8534], ["Ti", 0.4458, 0.7896, 0.7271], ["O", 0.6596, 0.5251, 0.7092], ["O", 0.4734, 0.6484, 0.7036], ["O", 0.6387, 0.3454, 0.6592], ["Ti", 0.9715, 0.1994, 0.7511], ["Hf", 0.987, 0.7953, 0.6948], ["N", 0.8249, 0.1625, 0.659], ["Hf", 0.7264, 0.6171, 0.8697], ["N", 0.0089, 0.1086, 0.8473], ["O", 0.1583, 0.5037, 0.7], ["O", 0.3014, 0.6353, 0.6563], ["O", 0.8934, 0.9893, 0.7498]]}, "structure_after_r2scan": {"lattice_angstrom": [[9.567, 5.524, 0.0], [-9.567, 5.524, 0.0], [0.0, 0.0, 45.467]], "sites_fractional": [["Ga", 0.9949, 0.4938, 0.6149], ["Ga", 0.1618, 0.8302, 0.6202], ["Ga", 0.9942, 0.9983, 0.6174], ["Ga", 0.1626, 0.3302, 0.6155], ["Ga", 0.3306, 0.6625, 0.6159], ["Ga", 0.3264, 0.161, 0.6161], ["Ga", 0.4965, 0.4973, 0.6173], ["Ga", 0.6639, 0.8292, 0.617], ["Ga", 0.4959, 0.0003, 0.6173], ["Ga", 0.6612, 0.3303, 0.6189], ["Ga", 0.8305, 0.6641, 0.6185], ["Ga", 0.828, 0.1625, 0.6181], ["N", 0.1629, 0.6649, 0.6033], ["N", 0.326, 0.9945, 0.6029], ["N", 0.1612, 0.1628, 0.6024], ["N", 0.3301, 0.4964, 0.6022], ["N", 0.4977, 0.8322, 0.604], ["N", 0.4947, 0.329, 0.6038], ["N", 0.665, 0.6633, 0.6028], ["N", 0.8287, 0.9968, 0.6029], ["N", 0.6635, 0.1665, 0.6035], ["N", 0.8283, 0.497, 0.6038], ["N", 0.9968, 0.8316, 0.6044], ["N", 0.9955, 0.328, 0.6023], ["Ga", 0.1664, 0.6675, 0.5603], ["Ga", 0.3319, 0.9987, 0.5603], ["Ga", 0.1658, 0.1659, 0.5597], ["Ga", 0.3332, 0.4995, 0.5597], ["Ga", 0.5002, 0.8337, 0.5604], ["Ga", 0.4996, 0.3329, 0.5605], ["Ga", 0.6669, 0.6664, 0.5602], ["Ga", 0.833, 0.9999, 0.5602], ["Ga", 0.6666, 0.1671, 0.5605], ["Ga", 0.8319, 0.4997, 0.5604], ["Ga", 1.0, 0.8332, 0.5609], ["Ga", 0.9992, 0.3321, 0.5597], ["N", 0.0, 0.5, 0.5459], ["N", 0.1667, 0.8333, 0.5459], ["N", 0.0, 0.0, 0.5459], ["N", 0.1667, 0.3333, 0.5459], ["N", 0.3333, 0.6667, 0.5459], ["N", 0.3333, 0.1667, 0.5459], ["N", 0.5, 0.5, 0.5459], ["N", 0.6667, 0.8333, 0.5459], ["N", 0.5, 0.0, 0.5459], ["N", 0.6667, 0.3333, 0.5459], ["N", 0.8333, 0.6667, 0.5459], ["N", 0.8333, 0.1667, 0.5459], ["Ga", 0.0, 0.5, 0.5029], ["Ga", 0.1667, 0.8333, 0.5029], ["Ga", 0.0, 0.0, 0.5029], ["Ga", 0.1667, 0.3333, 0.5029], ["Ga", 0.3333, 0.6667, 0.5029], ["Ga", 0.3333, 0.1667, 0.5029], ["Ga", 0.5, 0.5, 0.5029], ["Ga", 0.6667, 0.8333, 0.5029], ["Ga", 0.5, 0.0, 0.5029], ["Ga", 0.6667, 0.3333, 0.5029], ["Ga", 0.8333, 0.6667, 0.5029], ["Ga", 0.8333, 0.1667, 0.5029], ["N", 0.1667, 0.6667, 0.4888], ["N", 0.3333, 1.0, 0.4888], ["N", 0.1667, 0.1667, 0.4888], ["N", 0.3333, 0.5, 0.4888], ["N", 0.5, 0.8333, 0.4888], ["N", 0.5, 0.3333, 0.4888], ["N", 0.6667, 0.6667, 0.4888], ["N", 0.8333, 1.0, 0.4888], ["N", 0.6667, 0.1667, 0.4888], ["N", 0.8333, 0.5, 0.4888], ["N", 0.0, 0.8333, 0.4888], ["N", 1.0, 0.3333, 0.4888], ["Ga", 0.1667, 0.6667, 0.4457], ["Ga", 0.3333, 1.0, 0.4457], ["Ga", 0.1667, 0.1667, 0.4457], ["Ga", 0.3333, 0.5, 0.4457], ["Ga", 0.5, 0.8333, 0.4457], ["Ga", 0.5, 0.3333, 0.4457], ["Ga", 0.6667, 0.6667, 0.4457], ["Ga", 0.8333, 1.0, 0.4457], ["Ga", 0.6667, 0.1667, 0.4457], ["Ga", 0.8333, 0.5, 0.4457], ["Ga", 0.0, 0.8333, 0.4457], ["Ga", 1.0, 0.3333, 0.4457], ["N", 0.0, 0.5, 0.4317], ["N", 0.1667, 0.8333, 0.4317], ["N", 0.0, 0.0, 0.4317], ["N", 0.1667, 0.3333, 0.4317], ["N", 0.3333, 0.6667, 0.4317], ["N", 0.3333, 0.1667, 0.4317], ["N", 0.5, 0.5, 0.4317], ["N", 0.6667, 0.8333, 0.4317], ["N", 0.5, 0.0, 0.4317], ["N", 0.6667, 0.3333, 0.4317], ["N", 0.8333, 0.6667, 0.4317], ["N", 0.8333, 0.1667, 0.4317], ["Ga", 0.0, 0.5, 0.3886], ["Ga", 0.1667, 0.8333, 0.3886], ["Ga", 0.0, 0.0, 0.3886], ["Ga", 0.1667, 0.3333, 0.3886], ["Ga", 0.3333, 0.6667, 0.3886], ["Ga", 0.3333, 0.1667, 0.3886], ["Ga", 0.5, 0.5, 0.3886], ["Ga", 0.6667, 0.8333, 0.3886], ["Ga", 0.5, 0.0, 0.3886], ["Ga", 0.6667, 0.3333, 0.3886], ["Ga", 0.8333, 0.6667, 0.3886], ["Ga", 0.8333, 0.1667, 0.3886], ["N", 0.1667, 0.6667, 0.3745], ["N", 0.3333, 1.0, 0.3745], ["N", 0.1667, 0.1667, 0.3745], ["N", 0.3333, 0.5, 0.3745], ["N", 0.5, 0.8333, 0.3745], ["N", 0.5, 0.3333, 0.3745], ["N", 0.6667, 0.6667, 0.3745], ["N", 0.8333, 1.0, 0.3745], ["N", 0.6667, 0.1667, 0.3745], ["N", 0.8333, 0.5, 0.3745], ["N", 0.0, 0.8333, 0.3745], ["N", 1.0, 0.3333, 0.3745], ["H", 0.3333, 1.0, 0.3521], ["H", 0.1667, 0.1667, 0.3521], ["H", 0.3333, 0.5, 0.3521], ["H", 0.5, 0.8333, 0.3521], ["H", 0.6667, 0.6667, 0.3521], ["H", 0.6667, 0.1667, 0.3521], ["H", 0.8333, 0.5, 0.3521], ["H", 0.0, 0.8333, 0.3521], ["H", 1.0, 0.3333, 0.3521], ["Ga", 0.0011, 0.4992, 0.0013], ["Ga", 0.172, 0.8354, 0.9969], ["Ga", 0.0047, 0.0008, 0.9993], ["Ga", 0.1703, 0.3424, 0.9992], ["Ga", 0.3413, 0.6741, 0.9992], ["Ga", 0.333, 0.1665, 0.0009], ["Ga", 0.5035, 0.5051, 0.0022], ["Ga", 0.6763, 0.8379, 0.9978], ["Ga", 0.5047, 0.0058, 0.0023], ["Ga", 0.669, 0.3389, 0.0], ["Ga", 0.8391, 0.6677, 0.9995], ["Ga", 0.8405, 0.1696, 0.9995], ["N", 0.1705, 0.6682, 0.0128], ["N", 0.3345, 0.0023, 0.0147], ["N", 0.1685, 0.1722, 0.013], ["N", 0.3375, 0.5068, 0.0147], ["N", 0.5098, 0.8383, 0.0137], ["N", 0.5005, 0.3341, 0.0142], ["N", 0.6735, 0.6706, 0.0136], ["N", 0.8391, 0.0027, 0.0137], ["N", 0.6745, 0.1744, 0.0134], ["N", 0.8352, 0.5023, 0.0145], ["N", 0.0054, 0.8334, 0.0136], ["N", 0.0032, 0.3356, 0.0152], ["Ga", 0.1675, 0.6675, 0.0563], ["Ga", 0.3324, 0.9997, 0.0572], ["Ga", 0.1663, 0.1675, 0.0566], ["Ga", 0.333, 0.5009, 0.0572], ["Ga", 0.5017, 0.8333, 0.0567], ["Ga", 0.4999, 0.333, 0.0573], ["Ga", 0.6684, 0.6681, 0.0568], ["Ga", 0.834, 0.0001, 0.0566], ["Ga", 0.6685, 0.1683, 0.0568], ["Ga", 0.8335, 0.5007, 0.0573], ["Ga", 0.0012, 0.8332, 0.0565], ["Ga", 0.0005, 0.3334, 0.0574], ["N", 0.0, 0.5, 0.0712], ["N", 0.1667, 0.8333, 0.0712], ["N", 0.0, 0.0, 0.0712], ["N", 0.1667, 0.3333, 0.0712], ["N", 0.3333, 0.6667, 0.0712], ["N", 0.3333, 0.1667, 0.0712], ["N", 0.5, 0.5, 0.0712], ["N", 0.6667, 0.8333, 0.0712], ["N", 0.5, 0.0, 0.0712], ["N", 0.6667, 0.3333, 0.0712], ["N", 0.8333, 0.6667, 0.0712], ["N", 0.8333, 0.1667, 0.0712], ["Ga", 0.0, 0.5, 0.1142], ["Ga", 0.1667, 0.8333, 0.1142], ["Ga", 0.0, 0.0, 0.1142], ["Ga", 0.1667, 0.3333, 0.1142], ["Ga", 0.3333, 0.6667, 0.1142], ["Ga", 0.3333, 0.1667, 0.1142], ["Ga", 0.5, 0.5, 0.1142], ["Ga", 0.6667, 0.8333, 0.1142], ["Ga", 0.5, 0.0, 0.1142], ["Ga", 0.6667, 0.3333, 0.1142], ["Ga", 0.8333, 0.6667, 0.1142], ["Ga", 0.8333, 0.1667, 0.1142], ["N", 0.1667, 0.6667, 0.1283], ["N", 0.3333, 1.0, 0.1283], ["N", 0.1667, 0.1667, 0.1283], ["N", 0.3333, 0.5, 0.1283], ["N", 0.5, 0.8333, 0.1283], ["N", 0.5, 0.3333, 0.1283], ["N", 0.6667, 0.6667, 0.1283], ["N", 0.8333, 1.0, 0.1283], ["N", 0.6667, 0.1667, 0.1283], ["N", 0.8333, 0.5, 0.1283], ["N", 0.0, 0.8333, 0.1283], ["N", 1.0, 0.3333, 0.1283], ["Ga", 0.1667, 0.6667, 0.1714], ["Ga", 0.3333, 1.0, 0.1714], ["Ga", 0.1667, 0.1667, 0.1714], ["Ga", 0.3333, 0.5, 0.1714], ["Ga", 0.5, 0.8333, 0.1714], ["Ga", 0.5, 0.3333, 0.1714], ["Ga", 0.6667, 0.6667, 0.1714], ["Ga", 0.8333, 1.0, 0.1714], ["Ga", 0.6667, 0.1667, 0.1714], ["Ga", 0.8333, 0.5, 0.1714], ["Ga", 0.0, 0.8333, 0.1714], ["Ga", 1.0, 0.3333, 0.1714], ["N", 0.0, 0.5, 0.1854], ["N", 0.1667, 0.8333, 0.1854], ["N", 0.0, 0.0, 0.1854], ["N", 0.1667, 0.3333, 0.1854], ["N", 0.3333, 0.6667, 0.1854], ["N", 0.3333, 0.1667, 0.1854], ["N", 0.5, 0.5, 0.1854], ["N", 0.6667, 0.8333, 0.1854], ["N", 0.5, 0.0, 0.1854], ["N", 0.6667, 0.3333, 0.1854], ["N", 0.8333, 0.6667, 0.1854], ["N", 0.8333, 0.1667, 0.1854], ["Ga", 0.0, 0.5, 0.2285], ["Ga", 0.1667, 0.8333, 0.2285], ["Ga", 0.0, 0.0, 0.2285], ["Ga", 0.1667, 0.3333, 0.2285], ["Ga", 0.3333, 0.6667, 0.2285], ["Ga", 0.3333, 0.1667, 0.2285], ["Ga", 0.5, 0.5, 0.2285], ["Ga", 0.6667, 0.8333, 0.2285], ["Ga", 0.5, 0.0, 0.2285], ["Ga", 0.6667, 0.3333, 0.2285], ["Ga", 0.8333, 0.6667, 0.2285], ["Ga", 0.8333, 0.1667, 0.2285], ["N", 0.1667, 0.6667, 0.2426], ["N", 0.3333, 1.0, 0.2426], ["N", 0.1667, 0.1667, 0.2426], ["N", 0.3333, 0.5, 0.2426], ["N", 0.5, 0.8333, 0.2426], ["N", 0.5, 0.3333, 0.2426], ["N", 0.6667, 0.6667, 0.2426], ["N", 0.8333, 1.0, 0.2426], ["N", 0.6667, 0.1667, 0.2426], ["N", 0.8333, 0.5, 0.2426], ["N", 0.0, 0.8333, 0.2426], ["N", 1.0, 0.3333, 0.2426], ["H", 0.3333, 1.0, 0.265], ["H", 0.1667, 0.1667, 0.265], ["H", 0.3333, 0.5, 0.265], ["H", 0.5, 0.8333, 0.265], ["H", 0.6667, 0.6667, 0.265], ["H", 0.6667, 0.1667, 0.265], ["H", 0.8333, 0.5, 0.265], ["H", 0.0, 0.8333, 0.265], ["H", 1.0, 0.3333, 0.265], ["O", 0.0211, 0.9725, 0.9596], ["Ti", 0.3766, 0.8756, 0.9402], ["O", 0.5235, 0.5106, 0.8688], ["O", 0.3515, 0.8483, 0.7075], ["N", 0.4984, 0.5224, 0.6583], ["O", 0.7925, 0.74, 0.8369], ["O", 0.5101, 0.9264, 0.7596], ["O", 0.4845, 0.4975, 0.9619], ["O", 0.0136, 0.1816, 0.794], ["O", 0.9957, 0.9054, 0.9078], ["O", 0.1655, 0.3176, 0.6567], ["N", 0.2489, 0.3822, 0.8568], ["Ti", 0.6935, 0.2296, 0.7734], ["Ti", 0.5731, 0.1279, 0.9023], ["Ti", 0.0973, 0.3015, 0.83], ["N", 0.7535, 0.9168, 0.8008], ["O", 0.044, 0.3743, 0.7478], ["O", 0.7196, 0.7276, 0.9066], ["Hf", 0.3687, 0.302, 0.8755], ["Ti", 0.3445, 0.2477, 0.736], ["O", 0.5607, 0.951, 0.9118], ["Ti", 0.1498, 0.632, 0.6748], ["N", 0.9968, 0.3898, 0.8473], ["Ti", 0.0152, 0.0849, 0.8872], ["O", 0.5031, 0.0102, 0.9625], ["O", 0.3753, 0.3898, 0.9171], ["Ti", 1.0, 0.3231, 0.9383], ["Ti", 0.6976, 0.9182, 0.7609], ["Hf", 0.9813, 0.7153, 0.7889], ["N", 0.4836, 0.6112, 0.8159], ["Ti", 0.9408, 0.3058, 0.6823], ["O", 0.2399, 0.8413, 0.7932], ["Ti", 0.8299, 0.3749, 0.8776], ["O", 0.1907, 0.4585, 0.8023], ["O", 0.0509, 0.2606, 0.9032], ["O", 0.5288, 0.1279, 0.7968], ["O", 0.0131, 0.8005, 0.7427], ["O", 0.9764, 0.1732, 0.7055], ["O", 0.7907, 0.1414, 0.76], ["Ti", 0.6759, 0.7173, 0.8029], ["O", 0.7328, 0.4378, 0.8517], ["N", 0.1541, 0.8118, 0.6628], ["N", 0.5857, 0.7209, 0.7626], ["N", 0.9912, 0.4576, 0.9053], ["Hf", 0.8081, 0.9825, 0.6866], ["O", 0.7702, 0.3277, 0.8041], ["O", 0.2844, 0.1336, 0.6569], ["O", 0.681, 0.8245, 0.6576], ["N", 0.7641, 0.6217, 0.7811], ["O", 0.2955, 0.0612, 0.7551], ["Ti", 0.079, 0.984, 0.7516], ["Hf", 0.3813, 0.5464, 0.7764], ["O", 0.3595, 0.9939, 0.9114], ["Ti", 0.6513, 0.3394, 0.6979], ["O", 0.463, 0.193, 0.7078], ["O", 0.2991, 0.3191, 0.7019], ["Ti", 0.6443, 0.5089, 0.7518], ["Ti", 0.133, 0.4587, 0.8826], ["O", 0.8522, 0.6605, 0.9573], ["O", 0.0028, 0.4797, 0.656], ["O", 0.8253, 0.8144, 0.7016], ["Ti", 0.3464, 0.5035, 0.6818], ["Ti", 0.3377, 0.5191, 0.9401], ["O", 0.6577, 0.9252, 0.7165], ["Ti", 0.1188, 0.5607, 0.7396], ["O", 0.7453, 0.2796, 0.9167], ["Ti", 0.942, 0.0084, 0.8113], ["N", 0.1727, 0.3904, 0.9586], ["Ti", 0.6109, 0.2565, 0.8333], ["Hf", 0.3407, 0.0007, 0.6843], ["O", 0.4467, 0.2429, 0.8422], ["Ti", 0.6609, 0.6543, 0.6789], ["Ti", 0.8551, 0.8136, 0.9389], ["O", 0.0424, 0.583, 0.7752], ["O", 0.3305, 0.1738, 0.9586], ["Ti", 0.3787, 0.9737, 0.7758], ["O", 0.2994, 0.5684, 0.9043], ["O", 0.1399, 0.0016, 0.7049], ["O", 0.8246, 0.6673, 0.6598], ["O", 0.6636, 0.3497, 0.7492], ["N", 0.305, 0.6449, 0.7498], ["O", 0.0097, 0.6526, 0.8282], ["N", 0.2086, 0.8505, 0.956], ["Ti", 0.6526, 0.8593, 0.8988], ["O", 0.5495, 0.767, 0.8678], ["O", 0.5074, 0.2676, 0.9065], ["Ti", 0.4727, 0.3351, 0.9411], ["O", 0.6573, 0.3764, 0.9592], ["O", 0.8163, 0.5406, 0.9008], ["O", 0.3735, 0.6971, 0.958], ["O", 0.8082, 0.3236, 0.7033], ["O", 0.9562, 0.4619, 0.9614], ["O", 0.1607, 0.188, 0.7486], ["Ti", 0.8286, 0.4684, 0.9361], ["Ti", 0.158, 0.1653, 0.6772], ["N", 0.4426, 0.4088, 0.7582], ["O", 0.994, 0.0159, 0.6589], ["O", 0.0468, 0.6396, 0.7086], ["O", 0.7284, 0.8427, 0.9583], ["O", 0.4744, 0.0167, 0.6564], ["N", 0.6588, 0.1826, 0.8655], ["O", 0.0413, 0.9294, 0.7926], ["O", 0.2422, 0.6227, 0.8513], ["O", 0.2084, 0.1308, 0.8952], ["O", 0.821, 1.0, 0.892], ["Hf", 0.1867, 0.9974, 0.9305], ["O", 0.8772, 0.1806, 0.9598], ["Ti", 0.1032, 0.56, 0.8226], ["Ti", 0.4099, 0.5957, 0.8525], ["Ti", 0.4551, 0.788, 0.727], ["O", 0.6722, 0.5211, 0.709], ["O", 0.4805, 0.6441, 0.7039], ["O", 0.6489, 0.3418, 0.6593], ["Ti", 0.9827, 0.1946, 0.751], ["Hf", 0.9942, 0.7892, 0.6951], ["N", 0.832, 0.1585, 0.6593], ["Hf", 0.7272, 0.6123, 0.8704], ["N", 0.0176, 0.1043, 0.8469], ["O", 0.1674, 0.5007, 0.6999], ["O", 0.3075, 0.633, 0.6564], ["O", 0.9068, 0.9854, 0.7495]]}, "definitions": "The barrier for holes is the channel's valence edge less the insulator's, and that for electrons is the insulator's conduction edge less the channel's. By our own rule, the glass's valence edge passes over one filled level for every 20 anions, which in oxides usually puts it 0.2 to 0.7 eV under the highest, and with nitrogen can put it further. Its conduction edge passes over up to as many empty levels that are spread over fewer than ten atoms.", "run_times": ["r²SCAN and HSE06 on the channel's crystal (4 atoms): 11 s on 16 vCPUs (Intel Xeon).", "melt, quench and vibrations of the glass with PET-MAD, 6 runs (110 atoms): 1,026 to 2,282 s each on 4 vCPUs (AMD EPYC, Intel Xeon).", "r²SCAN relaxation of the glass in the DFT code, 6 runs (110 atoms): 289 to 811 s each on 16 vCPUs (AMD EPYC, Intel Xeon).", "levels of the glass in the DFT code, once with HSE06 and twice with dielectric-dependent PBE0, 6 runs (110 atoms): 410 to 953 s each on 16 vCPUs (AMD EPYC).", "melt and quench of the insulator on the channel with PET-MAD, 10 runs (289 atoms): 1,059 to 1,849 s each on 16 vCPUs (AMD EPYC, Intel Xeon).", "r²SCAN relaxation of the stack in the DFT code, 10 runs (379 atoms): 529 to 1,049 s each on 16 vCPUs (AMD EPYC, Intel Xeon)."]}